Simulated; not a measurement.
{"formula": "SrFeAgP", "space_group": "P4/nmm", "property": "magnetic moments under pressure", "method": {"name": "r²SCAN, from cells of slightly less and more volume with the shape and atoms relaxed, at 0 K", "program": "dft", "known_error": "In our tests of r²SCAN on three strongly magnetic metals, the net moment's fall with pressure was within 12% of the measured one in two of them, but three times too small in YFe₂, and in 29 crystals whose d ln m/d ln V was 1 or more, another meta-GGA found no magnetic order in half, and typically differed by a factor of two in the rest."}, "notes": ["The remaining notes are on the crystal's structure and ground state.", "r²SCAN puts the magnetic metals Cr, Fe and Co too low in energy beside many of their compounds, so one that has been made can seem unstable, most of all where that element is among its competing phases.", "In square sheets of Fe in tetrahedra, r²SCAN gives moments that are too large, and often a gap. Real crystals with such sheets are mostly metals, with smaller moments or, as in FeSe and LiFeAs, no magnetic order.", "r²SCAN can give a metal moments that are too large, or that the real one lacks, and can choose the wrong order."], "caution": "The crystal's structure or ground state is in some doubt; see the notes after the results.", "values": {"log_moment_slope_with_log_volume": 0.81, "hydrostatic_bulk_modulus_GPa": 56.3}, "structure": {"origin_choice": 2, "cell": {"a": 3.865, "c": 11.175}, "sites": [["Sr", "2c", 0.25, 0.25, 0.2515], ["Fe", "2a", 0.75, 0.25, 0], ["Ag", "2b", 0.75, 0.25, 0.5], ["P", "2c", 0.25, 0.25, 0.8863]], "relaxed_in": "r²SCAN", "starting_structure": "a calculated one from the Alexandria database"}, "ground_state": {"method": "r²SCAN", "program": "dft", "energy_above_hull_meV_per_atom": 109, "magnetic_order": "antiferromagnetic"}, "notes_on_the_results": {"notes": ["With 2% less and more volume (steps of 0.02 in ln V), and the shape and atoms relaxed, in the same magnetic order, the pressure changes by +1.17 and −1.08 GPa, which is a bulk modulus of 56.3 GPa. Each 1% of volume changes a by 0.27% and c by 0.46%.", "The integral of the spin density's size, which is 0.72 μB per atom, changes by −1.66% when squeezed and by +1.58% when stretched, so d ln m/d ln V is 0.81.", "The remaining notes are on the crystal's structure and ground state.", "In its magnetic order, a distortion strains the crystal by up to 0.9%, which is averaged out in the structure that is given."]}, "run_times": {"this_property": ["r²SCAN relaxation in a fixed cell, 6 runs (16 atoms, 294 k-points, spin-polarised): from 44 s (3 steps) to 68 s (2 steps) on 16 vCPUs (Intel Xeon), summing to 5.4 min."]}}